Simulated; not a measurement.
{"material": "amorphous Ti₅₉Al₂₉Ta₁₂ oxide", "nominal_atomic_percent": {"Al": 9.95, "O": 65.69, "Ta": 4.12, "Ti": 20.24}, "how_its_cells_were_made": "The learned potential PET-MAD-S 1.6 cooled 6 melts of about 100 atoms (starting temperature 3000 to 3300 K) at 65 to 72 K/ps, with its pressure corrected to DFT's, to 45% of their starting temperature, and then to 300 K in a few ps. VASP, in r²SCAN+rVV10 without spin, then relaxed each glass's atoms and volume at 0 K. Springs kept the hot anions from pairing. So fast a quench leaves more disorder than a real glass has, and the composition may really crystallise or unmix.", "cell": "Number 5 of 6. One cell's values scatter about the glass's.", "atoms_in_the_cell": {"Al": 10, "O": 67, "Ta": 4, "Ti": 21}, "structure": {"method": "A learned potential's quench, last relaxed in r²SCAN+rVV10 by our DFT code.", "cubic_cell_side_angstrom": 10.501, "positions_angstrom": {"Al": [[5.26, 2.25, 2.84], [7.16, 2.55, 6.08], [4.16, 1.04, 0.08], [3.59, 0.88, 5.2], [3.39, 7.02, 10.41], [5.54, 0.57, 7.62], [8.55, 0.91, 8.07], [8.64, 5.21, 5.32], [4.12, 7.91, 7.48], [9.1, 1.66, 0.67]], "O": [[5.12, 10.06, 0.08], [7.53, 2.29, 10.48], [8.92, 0.18, 1.67], [2.23, 8.04, 0.76], [8.33, 9.38, 4.56], [2.57, 8.5, 3.75], [5.05, 7.14, 0.38], [7.12, 8.16, 10.14], [9.07, 7.03, 5.21], [3.34, 7.92, 5.91], [3.06, 0.61, 1.49], [9.55, 0.93, 9.47], [4.38, 8.93, 2.32], [6.87, 9.02, 2.59], [1.51, 5.84, 6.06], [4.87, 6.56, 3.15], [5.52, 3.89, 3.44], [1.93, 0.49, 5.12], [9.35, 8.0, 2.51], [7.46, 6.56, 1.58], [4.67, 10.08, 4.66], [1.48, 9.84, 9.38], [8.51, 5.97, 9.85], [8.99, 2.82, 2.09], [7.1, 0.01, 8.45], [5.53, 6.9, 8.08], [9.91, 3.75, 9.55], [4.35, 4.12, 8.4], [6.63, 0.84, 6.06], [9.99, 4.7, 4.02], [5.14, 1.75, 9.03], [3.92, 2.13, 4.0], [8.12, 3.4, 4.93], [0.14, 5.64, 1.25], [2.76, 4.66, 3.69], [6.51, 1.14, 3.33], [0.75, 6.17, 9.2], [6.03, 4.68, 0.85], [0.49, 8.11, 7.16], [5.61, 3.34, 6.2], [0.28, 9.01, 4.89], [1.81, 3.72, 1.3], [2.91, 5.38, 10.39], [2.76, 1.78, 9.68], [0.46, 1.67, 0.64], [0.92, 2.77, 3.3], [10.02, 8.2, 10.26], [7.43, 5.81, 3.95], [8.09, 2.58, 7.61], [9.7, 0.97, 4.22], [2.83, 3.38, 6.19], [1.74, 3.83, 8.4], [5.09, 9.35, 7.66], [9.47, 0.04, 6.81], [4.02, 1.19, 6.89], [0.96, 10.26, 2.46], [2.95, 7.66, 8.77], [1.11, 6.6, 3.57], [8.16, 8.18, 7.47], [6.2, 8.17, 4.82], [4.52, 5.58, 5.78], [1.21, 1.39, 7.57], [7.41, 5.29, 6.69], [9.76, 4.82, 6.97], [6.73, 4.55, 9.01], [0.22, 2.81, 5.71], [4.97, 2.3, 1.09]], "Ta": [[1.5, 7.57, 5.14], [5.63, 5.05, 7.19], [1.02, 4.82, 2.87], [0.94, 8.03, 8.98]], "Ti": [[1.32, 4.67, 10.07], [0.42, 1.0, 5.85], [6.7, 6.11, 10.3], [9.48, 2.76, 3.77], [0.96, 1.02, 9.3], [7.82, 7.64, 3.66], [3.96, 4.01, 4.84], [3.36, 2.65, 8.02], [8.73, 4.39, 8.47], [1.69, 1.93, 1.86], [1.06, 4.21, 6.68], [5.85, 8.79, 1.07], [2.51, 9.3, 2.03], [9.35, 6.94, 0.86], [6.13, 5.41, 2.66], [6.53, 10.25, 4.42], [6.07, 3.09, 10.17], [9.73, 9.93, 2.99], [4.47, 8.15, 4.09], [9.3, 8.69, 6.11], [6.77, 8.66, 8.43]]}}, "density": {"method": "The volume that VASP's r²SCAN+rVV10 gave after the learned potential's quench.", "known_error": "It was 4% from the measured density (root mean square) in 45 oxide glasses and dense films.", "g_per_cm3": 4.4}, "thermal_conductivity": {"method": "Calculated by the harmonic theory of Allen and Feldman, in r²SCAN+rVV10 without spin, by our plane-wave PAW DFT code. That relaxed the cell's atoms again at its volume, to 0.003 eV/Å, and found its force constants by perturbation theory, at 500 eV and Γ. They were interpolated to 4×4×4 wavevectors, with the long-ranged forces of the Born charges. A mode's diffusivity sums its couplings to the others by the heat flux, and we gave that sum's delta function a Gaussian's standard deviation of 1.3 meV, which is four spacings of the lower half of the modes. The modes have Bose–Einstein statistics, and the structure is frozen at every temperature. Anharmonicity, the long free paths of sound waves, any electrons' heat and a film's interfaces are left out.", "known_error": "It usually reads low, and it failed its check on films. For about 55 bulk oxide glasses at room temperature, it gave a median 0.8 of the measured value, and 0.65 to 1.1 for eight in ten. About a quarter of those were measured as diffusivities, which we multiplied by our own heat capacities. For 19 oxide and nitride films the median was 0.8 too, but that range was 0.5 to 1.6, and it predicted the changes between one laboratory's films no better than assuming none. In–Zn and In–Ga–Zn oxides read 0.45 to 0.75, and no oxide of Hf or Zr could be checked. Other temperatures are nearly unchecked, and the cold values can be much lower still, as Si₃N₄'s was at 100 K.", "at_300_k_w_per_m_k": 1.14, "along_x_y_and_z_at_300_k_w_per_m_k": [1.06, 1.18, 1.16], "by_temperature_w_per_m_k": {"100 K": 0.488, "150 K": 0.73, "200 K": 0.909, "250 K": 1.04, "300 K": 1.14, "400 K": 1.26, "500 K": 1.33, "600 K": 1.37}}, "dielectric_response": {"method": "Perturbation theory in r²SCAN+rVV10 by our DFT code, on a shifted 2×2×2 mesh, with the ions' part from the harmonic modes at Γ. One soft mode can dominate that part in a cell.", "known_error": "These weren't themselves checked against measurements. In 356 oxide cells both constants were a median 2% above those of a method in VASP, whose static constant erred by about 25% against measured oxides. That one was 1.6 to 1.8 times too high for five of nine films with much La or Zr, and only 0.4 to 0.6 of the four highest measured constants, those of Nb₂O₅, SrTa₂O₆, LaLuO₃ and a bismuth borate.", "electronic_dielectric_constant": 4.62, "static_dielectric_constant": 21.3, "mean_born_charges_e": {"Al": 3.27, "O": -2.38, "Ta": 6.36, "Ti": 4.83}}, "run_times": ["r²SCAN+rVV10 relaxation, perturbation theory with a field and Allen–Feldman sums in our DFT code (102 atoms): 491 s on 16 vCPUs (AMD EPYC)."]}